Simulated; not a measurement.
{"formula": "SrPdSb2", "space_group": "Cmcm", "property": "Mössbauer parameters", "of": {"nucleus": "121Sb"}, "method": {"name": "r²SCAN+rVV10", "program": "dft", "known_error": "In our tests its isomer shifts missed 16 measured ones by 0.5 mm/s on average, and its quadrupole couplings missed 83 measured ones of various elements, three of them Sb's, by 10% in the median."}, "notes": ["The parameters are for atoms at rest. Velocities are for the γ ray of 37.13 keV. The coupling is eQVzz, for the ground level's tabulated quadrupole moment Q of −543 mb (Stone, IAEA, INDC(NDS)-0833, 2021). A site's number counts its element's sites in the structure's order.", "The isomer shift is against InSb, from the density at the nucleus by a straight line that is fitted to the measured shifts of 16 sites. In our tests that line put InSb itself at +0.47 mm/s, and not at zero. How well it ranks similar crystals hasn't been tested.", "Spin–orbit coupling is left out, which can move the gradients at and beside Sb. In our tests it moved some heavy elements' by next to nothing, and Bi's in Bi₂Se₃ by over half."], "structure": {"cell": {"a": 4.649, "b": 18.367, "c": 4.981}, "sites": [["Sr", "4c", 0, 0.1063, 0.25], ["Pd", "4c", 0, 0.3179, 0.25], ["Sb", "4c", 0, 0.4608, 0.25], ["Sb", "4c", 0, 0.7456, 0.25]], "relaxed_in": "r²SCAN+rVV10", "starting_structure": "a calculated one from the Alexandria database"}, "values": {"sites": {"Sb1": {"isomer_shift_mm_per_s": -0.52, "quadrupole_coupling_mm_per_s": -13.07, "Vzz_1e21_V_per_m2": 29.8, "asymmetry": 0.48, "Vzz_axis": "along c"}, "Sb2": {"isomer_shift_mm_per_s": -0.59, "quadrupole_coupling_mm_per_s": 9.6, "Vzz_1e21_V_per_m2": -21.9, "asymmetry": 0.42, "Vzz_axis": "along b"}}, "mean_isomer_shift_mm_per_s": -0.55}, "ground_state": {"method": "r²SCAN+rVV10", "program": "dft", "energy_above_hull_meV_per_atom": 18, "magnetic_order": "none"}, "notes_on_the_results": {"notes": ["By Löwdin's projections, Sb1's valence shell holds 1.58 s and 3.51 p electrons, of which the p orbital along the axis of Vzz holds 0.94 electrons, and the two across it 1.29 each on average; Sb2's valence shell holds 1.62 s and 3.41 p electrons, of which the p orbital along the axis of Vzz holds 1.30 electrons, and the two across it 1.06 each on average. These counts move charge from anions to cations, so they compare only between sites with like neighbours, and to about 0.03 electron. In our tests such counts followed large changes of a gradient, but not always those of about 10%. In a few test crystals an s electron was worth about −19 mm/s of shift, and a p electron +1."]}, "run_times": {"this_property": ["r²SCAN+rVV10 single point with electric field gradients, 2 runs (8 atoms): 16 s (1,080 k-points) and 24 s (1,944 k-points) on 16 vCPUs (AMD EPYC).", "r²SCAN+rVV10 single point (8 atoms, 450 k-points): 13 s on 16 vCPUs (AMD EPYC).", "Together these used 14 vCPU-minutes."]}}